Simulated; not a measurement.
{"guest": "Sb", "face": "NiAl(110)", "about": "Sb in place of Ni, from the face inwards. That bears on whether it gathers at the face of a growing film of NiAl, or is buried in it. The face was cut from the crystal with a = 2.88 Å, with Al and Ni outermost.", "method": "Plane-wave PAW DFT in VASP 6.6.1, with its usual datasets at 450 eV. rev-vdW-DF2 made the structures, from the proposals of the learned potential PET-MAD. RPBE, BEEF-vdW and r²SCAN+rVV10 are single points on those, with all lengths scaled to each one's own lattice. The face is an ideal one, in a small cell with no other defect, and energies are electronic unless they say otherwise. The slab is Al36Ni36, 10.3 Å thick with its lowest 24 atoms held, in a cell of 0.70 nm² by 23.7 Å. Its k-mesh is 3×3 for structures and 4×4 shifted for energies, which are extrapolated from a Gaussian smearing of 0.2 eV, and have a dipole correction. The slab's runs have no spin, and each state was tested for a magnet from one start in rev-vdW-DF2. Against rev-vdW-DF2's, lengths are +1.3% in RPBE, +0.7% in BEEF-vdW, -0.7% in r²SCAN+rVV10. The guest is counted from SbH3 less 3/2 H2, in the gas, and the atom that it replaces from ferromagnetic solid Ni, which needn't be in equilibrium with this compound.", "search": "One Ni atom was replaced in each of 3 of its planes. At each site, PET-MAD relaxed 32 starts up to 1.5 Å off the site, and DFT the lowest one or two that stayed within 2.4 Å of it and left the other atoms on theirs. Any structure in which whole planes of the film had slid was set aside, even if lower, since these values are for the unfaulted film. The guest may be lower between the atoms, on top of the face, or where a neighbour has filled the site, none of which is sought here, and nor is any barrier.", "known_errors": ["Our check against measurements, mostly quoted ones, had only lone atoms in pure metals, with no halogen and only two on a lattice site. It added the interstitials' zero-point energies. For the deepest H's energy against the enthalpy of solution in the bulk, in 14 cases (H), rev-vdW-DF2 was off by a mean 0.11 eV (24% of their mean size), and by 21% in the changes between them, which met our mark. The first figure is 42% in RPBE, 52% in BEEF-vdW and 23% in r²SCAN+rVV10. For the face's state against the deepest, beside the enthalpy of segregation, in 15 cases (C, S, Si and H), rev-vdW-DF2 was off by a mean 0.29 eV (23% of their mean size), and by 56% in the changes between them, which missed our mark. The first figure is 25% in RPBE, 25% in BEEF-vdW and 30% in r²SCAN+rVV10. Those on a lattice site were off by 0.70 eV (50%) and 0.75 eV (79%), against measurements that we had marked beforehand as weak.", "In random samples, the differences between a case's states and tops moved by a mean 0.01 eV (1% of their mean size) and at most 0.10 eV, in 174 cases, with two more k-points each way in rev-vdW-DF2. Lone atoms' formation energies then moved by a mean 0.01 eV (1% of their mean size) and at most 0.14 eV, in 171 cases. The Bader charges' grid wasn't tested.", "Our DFT code, a second code with its own datasets, differed on the energies between states and tops by a mean 0.02 eV (1% of their mean size) and at most 0.14 eV, in 122 cases, and in r²SCAN+rVV10 by a mean 0.02 eV (1% of their mean size) and at most 0.15 eV, in 122 cases. It didn't repeat the formation energies.", "On lattice sites, a larger slab moved those differences in rev-vdW-DF2 by a mean 0.11 eV (13% of their mean size) and at most 0.53 eV, in 18 cases, and the formation energies by a mean 0.09 eV (5% of their mean size) and at most 0.59 eV, in 20 cases.", "Between the atoms, a larger slab moved those differences in rev-vdW-DF2 by a mean 0.08 eV (4% of their mean size) and at most 0.37 eV, in 9 cases, and the formation energies by a mean 0.05 eV (4% of their mean size) and at most 0.20 eV, in 9 cases.", "With three times the starts, on the same potential, 1 of 119 states and 1 of 15 tops were new or over 0.05 eV lower."], "sites": [{"site_under_the_outermost_atoms_Å": 0.2, "the_guest_lies": "beside or over the vacancy, rather than in it", "formation_energy_eV": {"rev-vdW-DF2": -1.38, "RPBE": -0.92, "BEEF-vdW": -1.19, "r²SCAN+rVV10": -1.39, "range": "0.47 eV, 39% of their mean size", "signs": "agree"}, "energy_over_that_at_4.2_Å_eV": {"rev-vdW-DF2": -4.05, "RPBE": -3.86, "BEEF-vdW": -3.94, "r²SCAN+rVV10": -4.41, "range": "0.55 eV, 14% of their mean size", "signs": "agree"}, "in_rev-vdW-DF2": {"move_off_the_site_Å": 1.61, "height_over_the_clean_face's_outermost_atoms_Å": 1.41, "nearest_neighbours_Å": {"Al": [2.88, 2.88, 2.95, 2.97], "Ni": [3.09, 3.35]}, "bader_charge_e": -0.65, "largest_move_of_a_film_atom_Å": 0.11, "it_and_its_neighbours_Å": "Sb 0.00 0.00 1.41; Al 1.54 1.95 -0.05; Al -2.42 0.54 -0.06; Al -1.44 -2.13 -0.05; Al 2.47 -0.75 -0.05; Ni -0.89 2.52 -0.14; Ni 0.99 -2.78 -0.16"}}, {"site_under_the_outermost_atoms_Å": 2.1, "the_guest_lies": "in the site", "formation_energy_eV": {"rev-vdW-DF2": 1.71, "RPBE": 2.13, "BEEF-vdW": 1.89, "r²SCAN+rVV10": 2.05, "range": "0.42 eV, 22% of their mean size", "signs": "agree"}, "energy_over_that_at_4.2_Å_eV": {"rev-vdW-DF2": -0.96, "RPBE": -0.81, "BEEF-vdW": -0.85, "r²SCAN+rVV10": -0.97, "range": "0.16 eV, 18% of their mean size", "signs": "agree"}, "in_rev-vdW-DF2": {"move_off_the_site_Å": 0.4, "height_over_the_clean_face's_outermost_atoms_Å": -1.74, "nearest_neighbours_Å": {"Ni": [2.59, 2.59, 2.83, 2.83], "Al": [2.67, 2.67, 2.71, 2.71, 2.83, 2.83, 2.88, 2.88]}, "bader_charge_e": -0.97, "largest_move_of_a_film_atom_Å": 0.61, "it_and_its_neighbours_Å": "Sb 0.00 0.00 -1.74; Ni -1.89 -0.67 -0.10; Ni 1.90 0.68 -0.11; Al -1.51 -2.17 -2.11; Al 1.51 2.17 -2.11; Al 2.59 -0.70 -2.10; Al -2.59 0.71 -2.10; Ni 0.95 -2.63 -2.12; Al 0.54 -1.52 0.58; Al -0.54 1.52 0.58; Ni -0.95 2.64 -2.12; Al 0.49 -1.38 -4.22; Al -0.49 1.38 -4.22"}}, {"site_under_the_outermost_atoms_Å": 4.2, "the_guest_lies": "in the site", "formation_energy_eV": {"rev-vdW-DF2": 2.67, "RPBE": 2.95, "BEEF-vdW": 2.74, "r²SCAN+rVV10": 3.03, "range": "0.36 eV, 13% of their mean size", "signs": "agree"}, "in_rev-vdW-DF2": {"move_off_the_site_Å": 0.18, "height_over_the_clean_face's_outermost_atoms_Å": -3.98, "nearest_neighbours_Å": {"Al": [2.66, 2.66, 2.71, 2.72, 2.73, 2.73, 2.76, 2.76], "Ni": [2.73, 2.74, 2.85, 2.85, 3.01, 3.01]}, "bader_charge_e": -1.19, "largest_move_of_a_film_atom_Å": 0.4, "it_and_its_neighbours_Å": "Sb 0.00 0.00 -3.98; Al -1.49 -2.20 -4.12; Al 1.49 2.20 -4.12; Al -2.61 0.74 -4.12; Al 2.61 -0.74 -4.12; Al 0.53 -1.49 -1.75; Ni -1.88 -0.65 -2.10; Al -0.53 1.50 -1.75; Ni 1.88 0.66 -2.10; Al 0.51 -1.43 -6.28; Al -0.51 1.43 -6.28; Ni 0.97 -2.68 -4.03; Ni -0.97 2.68 -4.03; Ni -1.92 -0.68 -6.19; Ni 1.93 0.68 -6.19"}}], "doubts": ["Some of these results are doubtful; see the notes after them."], "notes_on_the_results": {"doubts": ["The state at 2.1 Å isn't the lowest that was found. A structure with one of the film's atoms moved by over 1.5 Å lies 1.73 eV lower, in rev-vdW-DF2 on the structures' mesh, and such structures weren't sought for themselves."]}, "run_times": ["rev-vdW-DF2 single points on a crystal at several volumes in VASP, 2 runs (1 to 2 atoms): 356 to 381 s each on 16 vCPUs (AMD EPYC).", "RPBE single points on a crystal at several volumes in VASP, 2 runs (1 to 2 atoms): 28 to 41 s each on 16 vCPUs (AMD EPYC).", "BEEF-vdW single points on a crystal at several volumes in VASP, 2 runs (1 to 2 atoms): 380 to 385 s each on 16 vCPUs (AMD EPYC).", "r²SCAN+rVV10 single points on a crystal at several volumes in VASP, 2 runs (1 to 2 atoms): 86 to 106 s each on 16 vCPUs (AMD EPYC).", "a search with the learned potential PET-MAD, 4 runs (72 atoms): 47 to 97 s each on 16 vCPUs (AMD EPYC).", "rev-vdW-DF2 relaxation of a slab in VASP, with the learned potential PET-MAD choosing the steps, 7 runs (72 atoms): 576 to 1,258 s each on 16 vCPUs (AMD EPYC, Intel Xeon).", "rev-vdW-DF2 single point on a slab in VASP, with Bader's charges by critic2, 4 runs (72 atoms): 453 to 606 s each on 16 vCPUs (AMD EPYC, Intel Xeon).", "RPBE, BEEF-vdW and r²SCAN+rVV10 single points on a slab in VASP, 4 runs (72 atoms): 2,386 to 2,858 s each on 16 vCPUs (AMD EPYC).", "rev-vdW-DF2 test for spin in VASP, 4 runs (72 atoms): 1,183 to 2,058 s each on 16 vCPUs (AMD EPYC, Intel Xeon).", "rev-vdW-DF2 relaxation of a molecule, and its single points in four functionals, in VASP, 2 runs (2 to 4 atoms): 132 to 213 s each on 16 vCPUs (AMD EPYC)."]}